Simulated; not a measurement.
{"guest": "Nb", "face": "NiSi(010)", "about": "Nb in place of Si, from the face inwards. That bears on whether it gathers at the face of a growing film of NiSi, or is buried in it. The face was cut from the crystal with a = 5.16, b = 3.36, c = 5.60 Å, with Ni and Si outermost.", "method": "Plane-wave PAW DFT in VASP 6.6.1, with its usual datasets at 450 eV. rev-vdW-DF2 made the structures, from the proposals of the learned potential PET-MAD. RPBE, BEEF-vdW and r²SCAN+rVV10 are single points on those, with all lengths scaled to each one's own lattice. The face is an ideal one, in a small cell with no other defect, and energies are electronic unless they say otherwise. The slab is Ni28Si28, 10.0 Å thick with its lowest 16 atoms held, in a cell of 0.58 nm² by 23.6 Å. Its k-mesh is 3×3 for structures and 5×5 for energies, which are extrapolated from a Gaussian smearing of 0.2 eV, and have a dipole correction. The slab's runs have no spin, and each state was tested for a magnet from one start in rev-vdW-DF2. Against rev-vdW-DF2's, lengths are +1.0% in RPBE, +0.5% in BEEF-vdW, -0.8% in r²SCAN+rVV10. The guest is counted from solid Nb, and the atom that it replaces from solid Si, which needn't be in equilibrium with this compound.", "search": "One Si atom was replaced in each of 4 of its planes. At each site, PET-MAD relaxed 32 starts up to 1.5 Å off the site, and DFT the lowest one or two that stayed within 2.4 Å of it and left the other atoms on theirs. Any structure in which whole planes of the film had slid was set aside, even if lower, since these values are for the unfaulted film. The guest may be lower between the atoms, on top of the face, or where a neighbour has filled the site, none of which is sought here, and nor is any barrier.", "known_errors": ["Our check against measurements, mostly quoted ones, had only lone atoms in pure metals, with no halogen and only two on a lattice site. It added the interstitials' zero-point energies. For the deepest H's energy against the enthalpy of solution in the bulk, in 14 cases (H), rev-vdW-DF2 was off by a mean 0.11 eV (24% of their mean size), and by 21% in the changes between them, which met our mark. The first figure is 42% in RPBE, 52% in BEEF-vdW and 23% in r²SCAN+rVV10. For the face's state against the deepest, beside the enthalpy of segregation, in 15 cases (C, S, Si and H), rev-vdW-DF2 was off by a mean 0.29 eV (23% of their mean size), and by 56% in the changes between them, which missed our mark. The first figure is 25% in RPBE, 25% in BEEF-vdW and 30% in r²SCAN+rVV10. Those on a lattice site were off by 0.70 eV (50%) and 0.75 eV (79%), against measurements that we had marked beforehand as weak.", "In random samples, the differences between a case's states and tops moved by a mean 0.01 eV (1% of their mean size) and at most 0.10 eV, in 174 cases, with two more k-points each way in rev-vdW-DF2. Lone atoms' formation energies then moved by a mean 0.01 eV (1% of their mean size) and at most 0.14 eV, in 171 cases. The Bader charges' grid wasn't tested.", "Our DFT code, a second code with its own datasets, differed on the energies between states and tops by a mean 0.02 eV (1% of their mean size) and at most 0.14 eV, in 122 cases, and in r²SCAN+rVV10 by a mean 0.02 eV (1% of their mean size) and at most 0.15 eV, in 122 cases. It didn't repeat the formation energies.", "On lattice sites, a larger slab moved those differences in rev-vdW-DF2 by a mean 0.11 eV (13% of their mean size) and at most 0.53 eV, in 18 cases, and the formation energies by a mean 0.09 eV (5% of their mean size) and at most 0.59 eV, in 20 cases.", "Between the atoms, a larger slab moved those differences in rev-vdW-DF2 by a mean 0.08 eV (4% of their mean size) and at most 0.37 eV, in 9 cases, and the formation energies by a mean 0.05 eV (4% of their mean size) and at most 0.20 eV, in 9 cases.", "With three times the starts, on the same potential, 1 of 119 states and 1 of 15 tops were new or over 0.05 eV lower."], "sites": [{"site_under_the_outermost_atoms_Å": 0.0, "the_guest_lies": "in the site", "formation_energy_eV": {"rev-vdW-DF2": 1.25, "RPBE": 1.14, "BEEF-vdW": 1.12, "r²SCAN+rVV10": 1.12, "range": "0.13 eV, 11% of their mean size", "signs": "agree"}, "energy_over_that_at_5.0_Å_eV": {"rev-vdW-DF2": -0.69, "RPBE": -0.71, "BEEF-vdW": -0.74, "r²SCAN+rVV10": -0.86, "range": "0.17 eV, 23% of their mean size", "signs": "agree"}, "in_rev-vdW-DF2": {"move_off_the_site_Å": 0.48, "height_over_the_clean_face's_outermost_atoms_Å": 0.2, "nearest_neighbours_Å": {"Ni": [2.42, 2.56, 2.61, 2.65], "Si": [2.78, 2.81, 2.93]}, "bader_charge_e": 0.98, "largest_move_of_a_film_atom_Å": 0.24, "it_and_its_neighbours_Å": "Nb 0.00 0.00 0.20; Ni 1.28 -0.01 -1.86; Ni -1.03 -1.39 -1.68; Ni -1.32 2.24 -0.03; Ni -2.63 -0.09 -0.10; Si 0.21 2.10 -1.61; Si 2.72 0.70 0.08; Si -0.67 -2.86 0.16"}}, {"site_under_the_outermost_atoms_Å": 1.6, "outcome": "No minimum was found with the guest on that site. DFT's starts ended 4 with one of the film's atoms moved by over 1.5 Å."}, {"site_under_the_outermost_atoms_Å": 3.3, "the_guest_lies": "in the site", "formation_energy_eV": {"rev-vdW-DF2": 1.43, "RPBE": 1.23, "BEEF-vdW": 1.19, "r²SCAN+rVV10": 1.4, "range": "0.24 eV, 18% of their mean size", "signs": "agree"}, "energy_over_that_at_5.0_Å_eV": {"rev-vdW-DF2": -0.52, "RPBE": -0.62, "BEEF-vdW": -0.68, "r²SCAN+rVV10": -0.58, "range": "0.16 eV, 27% of their mean size", "signs": "agree"}, "in_rev-vdW-DF2": {"move_off_the_site_Å": 0.56, "height_over_the_clean_face's_outermost_atoms_Å": -2.99, "nearest_neighbours_Å": {"Ni": [2.48, 2.49, 2.67, 2.68, 2.7, 2.75, 2.94], "Si": [2.6, 2.74, 2.85, 2.88, 2.92, 3.02]}, "bader_charge_e": 1.09, "largest_move_of_a_film_atom_Å": 0.9, "it_and_its_neighbours_Å": "Nb 0.00 0.00 -2.99; Ni -1.27 -1.51 -1.48; Ni 1.26 0.10 -5.13; Si 0.23 2.15 -1.55; Ni -2.65 -0.06 -3.31; Ni 1.83 0.21 -1.05; Ni -1.11 -1.37 -5.04; Si 1.13 -1.95 -1.44; Ni -1.38 2.37 -3.26; Si 2.70 0.87 -3.31; Si -0.35 0.18 -0.14; Si 0.16 2.18 -4.93; Ni 2.57 -1.39 -3.30; Si -0.86 -2.88 -3.28"}}, {"site_under_the_outermost_atoms_Å": 5.0, "the_guest_lies": "in the site", "formation_energy_eV": {"rev-vdW-DF2": 1.95, "RPBE": 1.85, "BEEF-vdW": 1.87, "r²SCAN+rVV10": 1.98, "range": "0.13 eV, 7% of their mean size", "signs": "agree"}, "in_rev-vdW-DF2": {"move_off_the_site_Å": 0.37, "height_over_the_clean_face's_outermost_atoms_Å": -4.8, "nearest_neighbours_Å": {"Ni": [2.41, 2.41, 2.49, 2.56, 2.57, 2.6], "Si": [2.74, 2.84]}, "bader_charge_e": 1.16, "largest_move_of_a_film_atom_Å": 0.46, "it_and_its_neighbours_Å": "Nb 0.00 0.00 -4.80; Ni 0.11 -1.40 -6.75; Ni 0.04 -1.55 -2.95; Ni 1.42 1.20 -3.14; Ni -0.10 2.56 -4.92; Ni 1.36 1.11 -6.68; Ni -2.37 1.05 -4.91; Si -2.14 -0.49 -3.16; Si -2.11 -0.47 -6.64"}}], "run_times": ["rev-vdW-DF2 single points on a crystal at several volumes in VASP, 3 runs (1 to 8 atoms): 382 to 1,259 s each on 16 vCPUs (AMD EPYC).", "RPBE single points on a crystal at several volumes in VASP, 3 runs (1 to 8 atoms): 23 to 200 s each on 16 vCPUs (AMD EPYC, Intel Xeon).", "BEEF-vdW single points on a crystal at several volumes in VASP, 3 runs (1 to 8 atoms): 380 to 592 s each on 16 vCPUs (AMD EPYC).", "r²SCAN+rVV10 single points on a crystal at several volumes in VASP, 3 runs (1 to 8 atoms): 96 to 719 s each on 16 vCPUs (AMD EPYC).", "a search with the learned potential PET-MAD, 5 runs (56 atoms): 50 to 75 s each on 16 vCPUs (AMD EPYC, Intel Xeon).", "rev-vdW-DF2 relaxation of a slab in VASP, with the learned potential PET-MAD choosing the steps, 11 runs (56 atoms): 349 to 2,241 s each on 16 vCPUs (AMD EPYC, Intel Xeon).", "rev-vdW-DF2 single point on a slab in VASP, with Bader's charges by critic2, 4 runs (56 atoms): 396 to 811 s each on 16 vCPUs (AMD EPYC, Intel Xeon).", "RPBE, BEEF-vdW and r²SCAN+rVV10 single points on a slab in VASP, 4 runs (56 atoms): 1,999 to 3,017 s each on 16 vCPUs (AMD EPYC, Intel Xeon).", "rev-vdW-DF2 test for spin in VASP, 4 runs (56 atoms): 1,132 to 3,859 s each on 16 vCPUs (AMD EPYC, Intel Xeon)."]}